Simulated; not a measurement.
{"formula": "Ir3Zn5", "space_group": "I4/mmm", "property": "Bader charges", "method": {"name": "r²SCAN, with Bader's analysis of the density", "program": "our DFT code", "known_error": "In our tests on over 100 crystals, our DFT code's and VASP's mean charges of an element differed by 0.01 e in the median, and by about 0.3 e at most, in perchlorates, where our DFT code's match a calculation with all the electrons."}, "notes": ["Sites are numbered by element in the order of the structure's list, and are given only where an element's atoms differ by 0.05 e or more.", "A Bader charge is not an oxidation state: in a salt it's usually smaller, and in an alloy it also counts how the atoms share the space.", "Our own script averages the atoms' charges, and gives any maximum of the density on a bond between two like atoms of a non-metal or metalloid to those atoms.", "Electrons between the atoms, as in an electride, count as an atom's unless the density has a maximum there.", "The values leave out spin–orbit coupling."], "caution": "The crystal's structure or ground state is in some doubt; see the notes after the results.", "structure": {"cell": {"a": 4.283, "c": 11.834}, "sites": [["Ir", "2a", 0, 0, 0], ["Ir", "4e", 0, 0, 0.2507], ["Zn", "2b", 0, 0, 0.5], ["Zn", "8g", 0, 0.5, 0.1272]], "relaxed_in": "r²SCAN", "starting_structure": "a calculated one from the Alexandria database"}, "values": {"mean_charges_e": {"Ir": -0.81, "Zn": 0.48}, "charges_of_unlike_sites_e": {"Ir1": -0.93, "Ir2": -0.74, "Zn1": 0.37, "Zn2": 0.51}, "mean_basin_volumes_Å3": {"Ir": 18.5, "Zn": 10.6}}, "ground_state": {"method": "r²SCAN", "program": "our DFT code", "energy_above_hull_meV_per_atom": 65, "magnetic_order": "none"}, "notes_on_the_results": {"notes": ["The remaining notes are on the crystal's structure and ground state.", "The crystal's relaxation began in space group Fmmm with 8 atoms in the primitive cell, and ended within 0.03 Å of the higher symmetry of space group I4/mmm.", "Another structure of this formula, one from Alexandria in space group Cmmm, lies 16 meV per atom below the crystal."]}, "run_times": {"this_property": ["Our DFT code, r²SCAN single point with Bader charges (8 atoms, 864 k-points): 38 s on 4 vCPUs (Intel Xeon)."]}}